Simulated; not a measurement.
{"formula": "Rb2Nd2PaS6", "space_group": "C2/m", "property": "relaxed structure and formation energy", "method": {"name": "r²SCAN+rVV10", "program": "our DFT code", "known_error": "On compounds of Pa to Cm in our tests, with or without rVV10, it missed over 50 measured formation enthalpies by 0.07 to 0.08 eV per atom and 147 volumes by 2.2% on average. Its competing phases and elements may have used any of our builds. Put on one zero, their energies agreed within 0.13 meV per atom in nine of ten, but about one magnetic run in fifty ended in another state."}, "notes": ["A learned potential took the relaxation's first steps, and DFT finished it. No distortion of lower symmetry was looked for, except any that an order of spins or orbitals brings, so the crystal may be unstable against one.", "The values with spin–orbit coupling rest on a further run, with no atom moved and the spins started along c. All the others leave it out. With Pa to Cm we haven't tested the coupling's effect on the formation energy against measurement, and it can differ much between functionals and between programs.", "The hull is built from a list of measured and predicted phases of these elements, in the same method. Most of those were relaxed by a learned potential and then loosely by DFT, which in a few left the potential's cell as it was.", "A label such as S1 counts that element's sites, in the structure's order.", "The formation energy is relative to bcc Rb, double hcp Nd, tetragonal Pa and orthorhombic S₈.", "Our list of phases has no other structure of this formula, so none was compared.", "Few compounds of Pa have been made, so a missing competing phase is likelier than usual.", "Nd is calculated as trivalent, with its 4f electrons held in the core, so their moment and levels are left out. Its PAW file is pslibrary's, regenerated with an added f projector that was set by agreement with VASP.", "Holding 4f in the core leaves false steps in formation energy from one lanthanide to the next. The energy above the hull mostly cancels these steps. A frozen 4f shell overstates the lanthanides' contraction. In our r²SCAN tests against measured cells, insulators' volumes were typically 2% too large with Pr or Nd and 1 to 2% too small with Dy to Tm, against 0.5% too large with Y, La or Lu.", "A partly filled 5f shell has several states in r²SCAN, and a calculation can end in one that is up to 0.1 eV per atom above the lowest, with another gap and another ranking of the magnetic orders.", "The moments on protactinium are the spins alone, without the orbital moment, which opposes the spin and is usually as large or larger. The real moments on protactinium, and their order, may be quite different, or they may vanish.", "Protactinium has no stable isotope, so this crystal is radioactive.", "In our tests on compounds of Th, Pa and U, spin–orbit coupling's change in the formation energy was up to 0.08 eV per atom more positive in VASP than in our DFT code.", "Its values with spin–orbit coupling are our DFT code's without it, plus the changes that VASP finds in r²SCAN, since our DFT code can't add it with our PAW files that hold 4f electrons in the core.", "r²SCAN+rVV10 can choose the wrong magnetic order, or give one to a crystal that really has none."], "caution": "Some of these results are doubtful; see the notes after them.", "values": {"formation_energy_eV_per_atom": -2.06, "energy_above_hull_meV_per_atom": 27, "band_gap_eV": 0.57, "gap_is_direct": false, "least_direct_gap_eV": 0.62, "density_g_per_cm3": 4.27, "volume_Å3_per_atom": 31.18, "magnetic_order_without_4f_moments": "ferromagnetic", "kind_of_order_is_decided_in_this_method": false, "net_moment_without_4f_moments_μB_per_formula_unit": 1.0, "formation_energy_with_spin_orbit_eV_per_atom": -2.046, "band_gap_with_spin_orbit_eV": 0.5, "dimensions_of_bonding": 3, "is_polar": false, "nearest_neighbours_Å": {"Pa–S": 2.74, "Nd–S": 2.84, "Rb–S": 3.35}, "neighbours": {"Rb": "6 S (4 at 3.35 and 2 at 3.38 Å) [RbS₆ octahedron, angles 73 to 105°]", "Nd": "6 S (2 at 2.84, 2 at 2.85 and 2 at 2.86 Å) [NdS₆ octahedron, angles 83 to 96°]", "Pa": "6 S (2 at 2.74 and 4 at 2.75 Å) [PaS₆ octahedron, angles 86 to 94°]", "S1": "1 Pa at 2.74 Å, 2 Nd at 2.85 Å and 2 Rb at 3.35 Å", "S2": "1 Pa at 2.75 Å, 2 Nd at 2.84 and 2.86 Å and 2 Rb at 3.35 and 3.38 Å"}, "lowest_mixture_of_other_formulas": [{"formula": "RbNdS2", "space_group": "R-3m", "share_of_atoms": 0.485, "formation_energy_eV_per_atom": -2.133, "structure_is_from": "the Materials Project"}, {"formula": "Rb2Pa2S5", "space_group": "Cmce", "share_of_atoms": 0.273, "formation_energy_eV_per_atom": -1.844, "structure_is_from": "Alexandria"}, {"formula": "Nd2PaS5", "space_group": "Pnma", "share_of_atoms": 0.242, "formation_energy_eV_per_atom": -2.269, "structure_is_by_analogy": true}], "energy_above_that_mixture_meV_per_atom": 27}, "structure": {"cell": {"a": 7.174, "b": 12.367, "c": 8.104, "beta": 107.41}, "sites": [["Rb", "4g", 0, 0.1697, 0], ["Nd", "4h", 0, 0.3342, 0.5], ["Pa", "2c", 0, 0, 0.5], ["S", "4i", 0.2543, 0, 0.3069], ["S", "8j", 0.2255, 0.1621, 0.693]], "relaxed_in": "r²SCAN+rVV10", "before_relaxation": {"source": "a calculated one from the Alexandria database", "space_group": "C2/m", "cell": {"a": 7.206, "b": 12.397, "c": 8.232, "beta": 107.19}, "sites": [["Rb", "4g", 0, 0.1694, 0], ["Nd", "4h", 0, 0.3341, 0.5], ["Pa", "2c", 0, 0, 0.5], ["S", "4i", 0.2526, 0, 0.3107], ["S", "8j", 0.2231, 0.161, 0.6895]]}}, "notes_on_the_results": {"notes": ["Through its 6 S, Nd shares edges with 3 Nd and 3 Pa. Through its 6 S, Pa shares edges with 6 Nd. That count leaves out Rb.", "The magnetic order is undecided, since the lowest states are too close to rank with confidence.", "The band gap is indirect, from Γ to the zone-boundary point k = (0, 1, 0). Both edges of the gap belong to the majority spin. The least direct gap within one spin lies at the zone-boundary point k = (0, 1, 0). r²SCAN puts the filled 5f levels of protactinium too high and the empty ones too low, so the real gap may be much wider than r²SCAN's. Here k is in the reciprocal axes of the conventional cell.", "In VASP's r²SCAN, the gap with spin–orbit coupling is 0.59 eV, against 0.66 eV without it. Spin–orbit coupling changes the gap by at most a third, and on average narrows the direct gaps by under a third of the least one, so the bands are taken not to be inverted by it. Its band edges weren't searched for again with spin–orbit coupling, so its gap with that may be too wide."]}, "run_times": {"relaxation_and_ground_state": ["The learned potential PET-OMat, first guess at the structure, which DFT may not use (11 atoms): 9 s on 4 vCPUs (AMD EPYC).", "Our DFT code, r²SCAN+rVV10 single point, 7 runs (11 atoms): from 15 s (32 k-points, light settings) to 31 s (30 k-points, spin-polarised) on 4 vCPUs (Intel Xeon), summing to 2.7 min.", "Our DFT code, r²SCAN+rVV10 single point, 10 runs (spin-polarised): from 3 s (11 atoms, 48 k-points, light settings) to 42 s (44 atoms, 12 k-points, light settings) on 16 vCPUs, summing to 3.0 min.", "Our DFT code, r²SCAN+rVV10 relaxation (11 atoms, 63 k-points, spin-polarised, 5 steps): 31 s on 16 vCPUs (Intel Xeon).", "Our DFT code, r²SCAN+rVV10 single point with band energies, 2 runs (11 atoms, 108 k-points, spin-polarised): 19 s (bands at 10 k-points) and 36 s (bands at 137 k-points) on 16 vCPUs (Intel Xeon)."]}}